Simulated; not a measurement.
{"material": "ZrO2 with Ca on 3.12% of the cation sites and W on 3.12% of the cation sites, stress-free", "series": ["Fluorite oxides with 1 Ca on cation sites and 1 W on cation sites, in a cell of 32 formula units, stress-free: the host changes", "ZrO2 with 1 X on cation sites and 1 W on cation sites, in a cell of 32 formula units, stress-free: the element X changes", "ZrO2 with n Ca on cation sites and n W on cation sites, in a cell of 32 formula units, stress-free: the number n changes"], "method": "Plane-wave PAW DFT in our DFT code, with static nuclei, in a neutral periodic cell of 32 formula units, Zr30CaWO64. Structures were searched with the learned potential PET-MAD, which also proposed the steps, and relaxed on r²SCAN+rVV10's forces at the k-point (¼, ¼, ¼). Values in r²SCAN, PBEsol and LDA are each relaxed again in that functional, on its own lattice, and HSE06's are single points on the r²SCAN+rVV10 structures. Energies, gaps and charges are taken on four k-points that include Γ, after a search for lower electronic states, which also tries spin in the main method, and in the others if the gap is narrow. A gap is between the last filled and the first empty level there, a defect's included. The smooth cutoff is centred at 570 eV, or 510 eV in HSE06. The cell's edges are free and its angles held. The polar phase's long axis is a, its polar and spacer layers alternate along b, and its polar axis is c. Space groups are those of the pure oxides. The starting state was tested for a plateau by relaxing its atoms further, towards 0.001 eV/Å, and then its cell if they moved, and any fall of over 0.5 meV per formula unit was kept. The reversed states and any minimum on a route weren't tested so. The cations are in one fixed quasi-random arrangement. Coordinations are Hoppe's effective ones, with their weighted bond lengths. The dopants' and vacancies' sites aren't searched again in the reversed state, so it can differ in energy. Uniform reversal is a climbing elastic band on which the rows of anions along c are held in step, as is the ions' net shift along a and b. The atoms are otherwise free. A barrier is its top over the starting state. That top wasn't tested for a second unstable direction, so a lower way may lie beside it. The polarisation is half the charge that a reversal moves along c, by Berry phases. Those phases, and the images' and the reversed state's energies, are at (¼, ¼, ¼). The steepest slope is the field along c at which the band's own path would run downhill throughout. Nothing is relaxed in a field, so it only estimates the intrinsic coercive field. Real films switch by nuclei and moving walls, at lower fields. The free path holds no atoms, and its barrier depends on the cell's size. It was searched with PET-MAD, on which its way between the saddles rests. The other methods have only the saddle that is highest in the main one.", "known_errors": ["The checks against measurements give mean differences, for r²SCAN+rVV10 unless another method is named. Our marks were set beforehand. A value's is in brackets, and changes between compositions or stresses have to be within 50% of their size, with 80% going the right way.", "The polarisation by the tetragonal route, against spontaneous ones inferred from Y-doped HfO2 films: 12% off on 3 values (mark 20%). This met our marks.", "That polarisation, against √3 times the remanent one of (111) HfO2 films with Ce, Y or Zr: 2.1 times as large on 5 values (mark 20%); the changes are 46% off; 2 of 2 go the right way. This missed our marks. A remanent value counts only the part of a film that is polar and switches.", "The steepest slope of a uniform reversal's energy against its polarisation, on the route where it's least, against the coercive fields along c of (111) HfO2 films with Ce, Y or Zr: 7.7 times as large on 5 values (mark 50%). This missed our marks. Films switch by nuclei and moving walls.", "Barriers have no measured values. Other dopants weren't checked, nor the effects of vacancies or strain.", "VASP's r²SCAN+rVV10 differs by 4% on 22 barriers (of 74 meV per formula unit on average).", "In undoped crystals, on 24 barriers (of 106 meV per formula unit on average), the differences from the RPA are 5% for r²SCAN+rVV10, 7% for r²SCAN, 5% for PBEsol, 9% for LDA and 12% for HSE06.", "The free path is searched twice, the second time harder, and the lower sound one is kept. ", "Our DFT code warns that the Berry phases' mesh is coarse, but 2×2×4 k-points changed 15 polarisations by 0.3% at most.", "Another quasi-random arrangement of the dopants changed 48 uniform barriers by 11% on average, and 37 meV per formula unit at most."], "starting_state": {"r²SCAN+rVV10": {"a_b_c_A": [5.275, 5.064, 5.089], "volume_per_cation_site_A3": 33.98, "by_element": {"Ca": {"coordination": 6.8, "bond_A": 2.301, "bader_charge_e": 1.58}, "Zr": {"coordination": 6.7, "bond_A": 2.144, "bader_charge_e": 2.69}, "W": {"coordination": 6.2, "bond_A": 1.969, "bader_charge_e": 3.14}, "O": {"coordination": 3.3, "bond_A": 2.135, "bader_charge_e": -1.33}}, "mean_anion_shifts_from_fluorite_A": {"tetragonal_along_a": 0.358, "polar_along_c": 0.284, "antipolar_along_c": 0.28}}, "gap_eV": {"r²SCAN+rVV10": 2.89, "HSE06": 3.93}}, "uniform_reversal": {"by the tetragonal structure": {"motion": "The threefold oxygens go back through their fluorite sites, and the same layers end polar.", "barrier_meV_per_formula_unit": {"r²SCAN+rVV10": 34.7, "r²SCAN": 33.0, "PBEsol": 31.5, "HSE06": 32.3}, "polarisation_uC_per_cm2": {"r²SCAN+rVV10": 52.9, "r²SCAN": 50.2, "PBEsol": 53.6, "LDA": 56.0}, "steepest_slope_as_a_field_there_and_back_MV_per_cm": {"r²SCAN+rVV10": [9.7, 7.7], "r²SCAN": [8.6, 6.6], "PBEsol": [8.5, 8.6], "LDA": [9.6, 10.0]}, "reversed_state's_energy_meV_per_formula_unit": {"r²SCAN+rVV10": -3.8, "r²SCAN": -3.8, "PBEsol": -3.2, "LDA": -3.0}, "r²SCAN+rVV10": {"tetragonal_minimum": "yes", "anions'_mean_travel_against_the_cations_A": 0.57, "effective_charge_of_an_anion_over_that_travel_e": -1.97, "images": {"charge_switched_uC_per_cm2": [0.0, 7.8, 16.1, 27.7, 33.9, 42.9, 53.0, 64.3, 76.2, 83.4, 90.4, 97.9, 105.8], "energy_meV_per_formula_unit": [0.0, 6.9, 23.3, 34.7, 31.3, 19.8, 11.9, 19.1, 26.1, 23.2, 13.9, 2.2, -3.8], "largest_force_left_eV_per_A": 0.04}}, "top": {"r²SCAN+rVV10": {"a_b_c_A": [5.258, 5.092, 5.1], "volume_per_cation_site_A3": 34.14, "by_element": {"Ca": {"coordination": 7.1, "bond_A": 2.321, "bader_charge_e": 1.59}, "Zr": {"coordination": 6.3, "bond_A": 2.135, "bader_charge_e": 2.69}, "W": {"coordination": 4.6, "bond_A": 1.871, "bader_charge_e": 3.11}, "O": {"coordination": 3.1, "bond_A": 2.123, "bader_charge_e": -1.34}}, "mean_anion_shifts_from_fluorite_A": {"tetragonal_along_a": 0.311, "polar_along_c": 0.127, "antipolar_along_c": 0.105}}, "gap_eV": {"r²SCAN+rVV10": 3.13, "HSE06": 4.18}}}, "with the layers changing roles": {"motion": "The spacer layers turn polar as the polar ones turn into spacers. Halfway is the Pbcn structure, or the tetragonal one where the antipolar shift vanishes.", "barrier_meV_per_formula_unit": {"r²SCAN+rVV10": 33.5, "r²SCAN": 30.4, "PBEsol": 33.8, "HSE06": 30.8}, "polarisation_uC_per_cm2": {"r²SCAN+rVV10": 52.8, "r²SCAN": 50.1, "PBEsol": 53.5, "LDA": 55.9}, "steepest_slope_as_a_field_there_and_back_MV_per_cm": {"r²SCAN+rVV10": [8.8, 8.0], "r²SCAN": [7.7, 7.0], "PBEsol": [9.1, 8.5], "LDA": [9.5, 9.7]}, "reversed_state's_energy_meV_per_formula_unit": {"r²SCAN+rVV10": -0.1, "r²SCAN": 0.0, "PBEsol": 0.0, "LDA": -0.2}, "antipolar_shift_near_halfway_A": {"r²SCAN+rVV10": 0.01, "r²SCAN": 0.04, "PBEsol": 0.02, "LDA": 0.02}, "r²SCAN+rVV10": {"anions'_mean_travel_against_the_cations_A": 0.569, "effective_charge_of_an_anion_over_that_travel_e": -1.97, "images": {"charge_switched_uC_per_cm2": [0.0, 1.4, 4.9, 9.8, 18.1, 28.6, 38.6, 47.6, 52.4, 53.9, 75.3, 75.5, 85.5, 92.7, 99.3, 105.7], "energy_meV_per_formula_unit": [0.0, 0.3, 2.8, 9.8, 24.8, 33.5, 28.4, 21.7, 21.0, 21.6, 30.8, 30.8, 25.7, 15.3, 4.7, -0.1], "largest_force_left_eV_per_A": 0.07}}, "top": {"r²SCAN+rVV10": {"a_b_c_A": [5.262, 5.092, 5.096], "volume_per_cation_site_A3": 34.14, "by_element": {"Ca": {"coordination": 7.1, "bond_A": 2.324, "bader_charge_e": 1.59}, "Zr": {"coordination": 6.3, "bond_A": 2.134, "bader_charge_e": 2.69}, "W": {"coordination": 5.0, "bond_A": 1.896, "bader_charge_e": 3.13}, "O": {"coordination": 3.1, "bond_A": 2.124, "bader_charge_e": -1.34}}, "mean_anion_shifts_from_fluorite_A": {"tetragonal_along_a": 0.312, "polar_along_c": 0.123, "antipolar_along_c": 0.109}}, "gap_eV": {"r²SCAN+rVV10": 3.16, "HSE06": 4.2}}}, "across the cation planes": {"motion": "The threefold oxygens go on through a plane of cations, by the Pbcm structure. That moves charge the opposite way to the other two routes.", "barrier_meV_per_formula_unit": {"r²SCAN+rVV10": 129.3, "r²SCAN": 141.8, "PBEsol": 133.6, "LDA": 130.5, "HSE06": 162.0}, "polarisation_uC_per_cm2": {"r²SCAN+rVV10": 67.2, "r²SCAN": 69.2, "PBEsol": 67.1, "LDA": 66.6}, "steepest_slope_as_a_field_there_and_back_MV_per_cm": {"r²SCAN+rVV10": [14.2, 14.8], "r²SCAN": [15.2, 15.8], "PBEsol": [15.1, 15.8], "LDA": [15.0, 16.0]}, "reversed_state's_energy_meV_per_formula_unit": {"r²SCAN+rVV10": 0.1, "r²SCAN": 0.1, "PBEsol": 0.1, "LDA": 0.0}, "r²SCAN+rVV10": {"anions'_mean_travel_against_the_cations_A": 0.703, "effective_charge_of_an_anion_over_that_travel_e": -2.02, "images": {"charge_switched_uC_per_cm2": [0.0, 8.5, 19.3, 33.3, 49.7, 67.9, 85.8, 101.6, 115.2, 126.1, 134.3], "energy_meV_per_formula_unit": [0.0, 7.8, 33.7, 75.8, 114.1, 129.2, 114.1, 75.5, 33.2, 7.3, 0.1], "largest_force_left_eV_per_A": 0.04}}, "top": {"r²SCAN+rVV10": {"a_b_c_A": [5.293, 5.007, 5.003], "volume_per_cation_site_A3": 33.15, "by_element": {"Ca": {"coordination": 6.4, "bond_A": 2.303, "bader_charge_e": 1.58}, "Zr": {"coordination": 6.2, "bond_A": 2.13, "bader_charge_e": 2.67}, "W": {"coordination": 5.8, "bond_A": 1.929, "bader_charge_e": 3.12}, "O": {"coordination": 3.0, "bond_A": 2.109, "bader_charge_e": -1.33}}, "mean_anion_shifts_from_fluorite_A": {"tetragonal_along_a": 0.372, "polar_along_c": 0.628, "antipolar_along_c": 0.627}}, "gap_eV": {"r²SCAN+rVV10": 2.86, "HSE06": 3.88}}}}, "easiest_uniform_route": {"r²SCAN+rVV10": "with the layers changing roles or by the tetragonal structure (within 2 meV)", "r²SCAN": "with the layers changing roles", "PBEsol": "by the tetragonal structure", "HSE06": "with the layers changing roles or by the tetragonal structure (within 2 meV)"}, "lowest_free_path_found": {"search": "PET-MAD relaxed 14 paths, towards 3 reversed states. The one that was kept, by its r²SCAN+rVV10 top, began as the route by the tetragonal structure, taken as a moving front. It has 3 high summits in PET-MAD, of which r²SCAN+rVV10 refined 1.", "barrier_meV_per_formula_unit": {"r²SCAN+rVV10": 20.2, "r²SCAN": 16.6, "PBEsol": 21.1, "LDA": 20.1, "HSE06": 14.7}, "r²SCAN+rVV10": {"barrier_eV_per_cell": 0.65, "barrier_over_the_lowest_uniform_one": 0.6, "rows_of_oxygen_at_the_top": {"under a fifth of the way": 4, "on their way": 4, "over four fifths of the way": 0}}, "top": {"r²SCAN+rVV10": {"a_b_c_A": [5.275, 5.089, 5.104], "volume_per_cation_site_A3": 34.25, "by_element": {"Ca": {"coordination": 7.0, "bond_A": 2.327, "bader_charge_e": 1.59}, "Zr": {"coordination": 6.4, "bond_A": 2.136, "bader_charge_e": 2.69}, "W": {"coordination": 5.3, "bond_A": 1.895, "bader_charge_e": 3.14}, "O": {"coordination": 3.1, "bond_A": 2.124, "bader_charge_e": -1.33}}, "mean_anion_shifts_from_fluorite_A": {"tetragonal_along_a": 0.334, "polar_along_c": 0.166, "antipolar_along_c": 0.161}}, "gap_eV": {"r²SCAN+rVV10": 3.3, "HSE06": 4.35}}}, "changes": {"from": "ZrO2, stress-free", "the barrier to uniform reversal by the tetragonal structure, in meV per formula unit": {"r²SCAN+rVV10": -7.5, "r²SCAN": -7.8, "PBEsol": -10.0, "LDA": -7.0, "HSE06": -8.8, "methods_agree_on_the_sign": "yes"}, "the barrier to uniform reversal with the layers changing roles, in meV per formula unit": "Not compared, as the two cases' bands pass by different structures halfway.", "the barrier to uniform reversal across the cation planes, in meV per formula unit": {"r²SCAN+rVV10": 0.2, "r²SCAN": -0.6, "PBEsol": -1.2, "LDA": -0.2, "HSE06": -1.8, "methods_agree_on_the_sign": "too close to tell"}, "the barrier on the lowest free path found, in meV per formula unit": {"r²SCAN+rVV10": -22.0, "r²SCAN": -24.2, "PBEsol": -20.5, "LDA": -18.2, "HSE06": -26.2, "methods_agree_on_the_sign": "yes", "note": "The two paths differ in kind, as only one has its rows in step at its top."}, "the polarisation that reverses by the tetragonal structure, in μC/cm²": {"r²SCAN+rVV10": -0.8, "r²SCAN": -1.5, "PBEsol": -0.9, "LDA": -0.4, "methods_agree_on_the_sign": "yes"}, "the polarisation that reverses across the cation planes, in μC/cm²": {"r²SCAN+rVV10": 0.7, "r²SCAN": 1.4, "PBEsol": 0.9, "LDA": 0.5, "methods_agree_on_the_sign": "yes"}}, "r²SCAN+rVV10_structure_at_the_top_with_the_layers_changing_roles": {"cell_A": [[10.524, 0.0, 0.0], [0.0, 10.184, 0.0], [0.0, 0.0, 10.192]], "fractional_positions": {"Ca": "0.0053 0.0034 0.0131", "Zr": "0.0104 0.0045 0.5109; 0.9864 0.2459 0.2584; 0.9968 0.2452 0.7611; 0.0030 0.5046 0.0076; 0.0036 0.5043 0.5143; 0.9889 0.7512 0.2603; 0.9930 0.7514 0.7656; 0.2371 0.0102 0.2555; 0.2430 0.0004 0.7609; 0.2557 0.2409 0.9998; 0.2616 0.2417 0.5109; 0.2442 0.5021 0.7603; 0.2614 0.7556 0.0113; 0.2541 0.7489 0.5125; 0.5040 0.0044 0.0134; 0.5090 0.9966 0.5102; 0.4993 0.2440 0.2656; 0.4961 0.2437 0.7612; 0.5066 0.5091 0.0079; 0.5083 0.4944 0.5137; 0.4996 0.7503 0.2576; 0.4925 0.7448 0.7580; 0.7430 0.0093 0.2566; 0.7466 0.9987 0.7667; 0.7577 0.2447 0.0074; 0.7612 0.2446 0.5149; 0.7380 0.5050 0.2601; 0.7445 0.5026 0.7612; 0.7606 0.7503 0.0087; 0.7571 0.7484 0.5129", "W": "0.2314 0.5056 0.2594", "O": "0.1432 0.1490 0.1420; 0.1051 0.1395 0.3878; 0.1511 0.1249 0.6323; 0.1206 0.1436 0.8794; 0.0756 0.4083 0.1741; 0.1746 0.3959 0.3959; 0.0948 0.3806 0.6471; 0.1622 0.3952 0.9114; 0.1570 0.6266 0.1433; 0.0989 0.6302 0.3840; 0.1481 0.6271 0.6361; 0.1030 0.6356 0.8919; 0.1043 0.8772 0.1675; 0.1709 0.8979 0.4156; 0.0908 0.8839 0.6563; 0.1634 0.8827 0.9006; 0.3910 0.1356 0.1354; 0.3573 0.1064 0.3894; 0.3997 0.1173 0.6366; 0.3602 0.1110 0.8874; 0.3181 0.3852 0.1651; 0.4185 0.3482 0.4142; 0.3415 0.3614 0.6564; 0.4115 0.3590 0.9097; 0.3980 0.6267 0.1376; 0.3357 0.5987 0.3788; 0.3972 0.6151 0.6344; 0.3540 0.6160 0.8887; 0.3494 0.8790 0.1509; 0.4174 0.8425 0.4146; 0.3405 0.8597 0.6567; 0.4130 0.8584 0.9068; 0.6394 0.1366 0.1362; 0.6065 0.1270 0.3866; 0.6501 0.1265 0.6372; 0.6046 0.1346 0.8890; 0.5733 0.3952 0.1610; 0.6650 0.3818 0.4044; 0.5937 0.3818 0.6556; 0.6614 0.3923 0.9089; 0.6466 0.6361 0.1375; 0.5942 0.6252 0.3871; 0.6471 0.6278 0.6372; 0.6057 0.6370 0.8875; 0.5917 0.8935 0.1595; 0.6640 0.8851 0.4049; 0.5909 0.8826 0.6566; 0.6568 0.8937 0.9128; 0.8812 0.1261 0.1429; 0.8561 0.1135 0.3911; 0.9023 0.1209 0.6362; 0.8529 0.1252 0.8794; 0.8316 0.3677 0.1548; 0.9180 0.3579 0.4121; 0.8428 0.3656 0.6568; 0.9145 0.3598 0.9082; 0.8984 0.6236 0.1340; 0.8474 0.6152 0.3880; 0.8982 0.6205 0.6382; 0.8541 0.6118 0.8890; 0.8389 0.8626 0.1619; 0.9183 0.8561 0.4138; 0.8396 0.8652 0.6535; 0.8964 0.8576 0.8974"}}, "run_times": ["tighter r²SCAN+rVV10 relaxations of the phases in our DFT code, 12 runs (96 atoms): 41 to 83 s each on 8 vCPUs (AMD EPYC 9755).", "one route's r²SCAN+rVV10 relaxations and elastic bands in our DFT code, with starts and steps from PET-MAD, 3 runs (96 atoms): 810 to 2,366 s each on 8 vCPUs (AMD EPYC 9755).", "a search for paths with PET-MAD, and its r²SCAN+rVV10 saddles in our DFT code, 2 runs (96 atoms): 1,152 to 1,784 s each on 16 vCPUs (AMD EPYC 9755).", "r²SCAN+rVV10 single points in our DFT code, with a search for lower electronic states and Bader charges (96 atoms): 1,927 s on 8 vCPUs (AMD EPYC 9755).", "the phases, bands and saddle relaxed again in r²SCAN, in our DFT code, with steps from PET-MAD (96 atoms): 2,350 s on 8 vCPUs (AMD EPYC 9755).", "tighter r²SCAN relaxations of the phases in our DFT code (96 atoms): 235 s on 8 vCPUs (AMD EPYC 9755).", "r²SCAN single points in our DFT code, with a search for lower electronic states (96 atoms): 596 s on 8 vCPUs (AMD EPYC 9755).", "the phases, bands and saddle relaxed again in PBEsol, in our DFT code, with steps from PET-MAD (96 atoms): 1,501 s on 8 vCPUs (AMD EPYC 9755).", "tighter PBEsol relaxations of the phases in our DFT code (96 atoms): 194 s on 8 vCPUs (AMD EPYC 9755).", "PBEsol single points in our DFT code, with a search for lower electronic states (96 atoms): 167 s on 8 vCPUs (AMD EPYC 9755).", "the phases, bands and saddle relaxed again in LDA, in our DFT code, with steps from PET-MAD (96 atoms): 2,314 s on 8 vCPUs (AMD EPYC 9755).", "tighter LDA relaxations of the phases in our DFT code (96 atoms): 119 s on 8 vCPUs (AMD EPYC 9755).", "LDA single points in our DFT code, with a search for lower electronic states (96 atoms): 142 s on 8 vCPUs (AMD EPYC 9755).", "HSE06 single points in our DFT code, with a search for lower electronic states (96 atoms): 57 s on one H100.", "r²SCAN+rVV10 single points in our DFT code, with a search for lower electronic states and Berry phases (96 atoms): 1,684 s on 8 vCPUs (AMD EPYC 9755).", "r²SCAN single points in our DFT code, with a search for lower electronic states and Berry phases (96 atoms): 1,870 s on 8 vCPUs (AMD EPYC 9755).", "PBEsol single points in our DFT code, with a search for lower electronic states and Berry phases (96 atoms): 473 s on 8 vCPUs (AMD EPYC 9755).", "LDA single points in our DFT code, with a search for lower electronic states and Berry phases (96 atoms): 443 s on 8 vCPUs (AMD EPYC 9755).", "r²SCAN+rVV10 single points in our DFT code, with a search for lower electronic states, 2 runs (96 atoms): 200 to 226 s each on 8 vCPUs (AMD EPYC 9755)."]}